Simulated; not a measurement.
{"formula": "InAsSe3", "space_group": "Cmc2_1", "property": "doping limits", "method": {"name": "r²SCAN+rVV10 supercells of the charged native defects, at one k-point, corrected for their size, and set against HSE06's band edges", "program": "VASP 6.6.1, with our DFT code for the band edges and the permittivity, and pydefect 0.10.1 for the correction", "known_error": "Where two crystals' limits differed by 0.75 eV or more, the one with the lower value had reached the higher measured carrier density in 26 of 26 p-type pairs, mostly against three oxides, and 36 of 47 n-type ones, and in wide gaps the limits can be too hopeful by 0.7 eV or more."}, "notes": ["The limits are from vacancies of In, As and Se; interstitial In, As and Se; the antisites Se on As, Se on In, As on In, In on Se, As on Se and In on As. Net charges are in brackets, with any spin. With its electrons paired, each is taken at its usual charges, or, if it has none, at growing charges of both signs, up to one that is too great for it, and beyond 4 only as far as its ions' full charges lead. Unpaired electrons are tried where one of those states has a level for them. A listed state needn't be the defect's stable one anywhere in the gap, and at a high charge may include carriers that the host traps beside it. The supercell has 50 atoms, and its images lie 10.1 Å apart. There, at one mean-value k-point, away from Γ, VASP relaxed 72 defect structures with PBEsol, and then, with r²SCAN+rVV10, each defect's best at each charge that it held. A relaxation stops, often at its first step in the second functional, once it is predicted to gain under 4 meV more in the first or 8 meV in the second, and that gain is counted. One that runs out of steps may have up to 50 meV left. The size correction (after Kumagai and Oba) uses a static permittivity of 11 to 65 by axis.", "A limit is the Fermi level at which the first of these native defects costs nothing, and says nothing of whether a dopant dissolves or is shallow."], "caution": "The crystal's structure or ground state is in some doubt; see the notes after the results.", "structure": {"cell": {"a": 3.855, "b": 19.414, "c": 6.598}, "sites": [["In", "4a", 0, 0.162, 0], ["As", "4a", 0, 0.3522, 0.0001], ["Se", "4a", 0, 0.0791, 0.3424], ["Se", "4a", 0, 0.2502, 0.6535], ["Se", "4a", 0, 0.4164, 0.3236]], "relaxed_in": "r²SCAN+rVV10", "starting_structure": "a calculated one from the Alexandria database"}, "values": {"host_band_gap_eV": 1.22, "p_type_limit_above_valence_band_eV": 0.03, "n_type_limit_below_conduction_band_eV": 0.3, "growth_for_these_limits": "the best for each doping"}, "ground_state": {"method": "r²SCAN+rVV10", "program": "our DFT code", "energy_above_hull_meV_per_atom": 4, "magnetic_order": "none"}, "notes_on_the_results": {"notes": ["Aligned by the mean electrostatic potential, HSE06's valence-band top lies 0.13 eV below r²SCAN+rVV10's, and its conduction-band bottom 0.14 eV above r²SCAN+rVV10's, whose gap is 0.95 eV with the supercell's settings. The chemical potentials are bounded by the crystal's competing phases, calculated in our DFT code with r²SCAN+rVV10 at 0 K. Any lower form of its own formula is ignored. These energies put the crystal 4 meV per atom above its competing phases of other formulas, which is within the functional's error, so it is taken as level with them, which narrows the chemical potentials' range or fixes them.", "p-type limit: 0.03 eV, counted from the valence-band top into the gap. With the Fermi level there, interstitial In (3+) costs nothing. By HSE06's edges that is too near the edge to tell whether p-type doping is hindered. This is with chemical potentials, counted from the elements at 0 K, of −1.69 eV for In, −0.34 eV for As and 0.00 eV for Se, in equilibrium with elemental Se, solid As₂Se₃ from the Materials Project and solid In₂Se₃ (structure by analogy). The limit depends on how stable solid In₂Se₃ really is, for which only a predicted structure was used.", "In that growth, with the Fermi level at the valence-band top, the formation energies, in the order in which the donors would pin it, are −0.10 eV for interstitial In (3+), 0.03 eV for interstitial As (3+), 0.31 eV for the Se vacancy (2+), 1.04 eV for In on Se (5+), 0.95 eV for In on Se (3+), 0.35 eV for Se on As (+), 0.50 eV for Se on In (+), 1.09 eV for interstitial In (2+, spin 1/2), 1.70 eV for In on Se (2+, spin 1/2), 1.48 eV for the Se vacancy (+, spin 1/2), 1.84 eV for interstitial In (+) and 1.98 eV for In on Se (+). Where a defect costs more at a greater charge, by these energies it never takes that charge with the Fermi level in the gap. Interstitial In (3+) has 4 Se at 2.54 to 2.73 Å.", "n-type limit: 0.30 eV, counted from the conduction-band bottom into the gap. With the Fermi level there, the In vacancy (3−) costs nothing. By HSE06's edges that is too near the edge to tell whether n-type doping is hindered. This is with chemical potentials, counted from the elements at 0 K, of −1.34 eV for In, 0.00 eV for As and −0.23 eV for Se, in equilibrium with elemental As, solid As₂Se₃ from the Materials Project and solid In₂Se₃ (structure by analogy). The limit depends on how stable solid In₂Se₃ really is, for which only a predicted structure was used.", "In that growth, with the Fermi level at the conduction-band bottom, the formation energies, in the order in which the acceptors would pin it, are −0.89 eV for the In vacancy (3−), −0.66 eV for the As vacancy (3−), −0.15 eV for As on Se (−), 0.28 eV for In on As (2−), 0.29 eV for the As vacancy (2−, spin 1/2), 0.20 eV for In on As (−, spin 1/2), 1.25 eV for the Se vacancy (3−, spin 1/2), 1.11 eV for the Se vacancy (2−), 2.19 eV for In on Se (3−), 2.03 eV for In on Se (2−, spin 1/2), 2.57 eV for interstitial Se (2−), 1.43 eV for the Se vacancy (−, spin 1/2), 1.96 eV for In on Se (−) and 2.51 eV for interstitial Se (−, spin 1/2). Where a defect costs more at a greater charge, by these energies it never takes that charge with the Fermi level in the gap. Around the In vacancy (3−), its 6 nearest Se (at first 2.72 to 2.86 Å away) move by under 0.05 Å on average.", "Interstitial As (5+), interstitial As (4+), Se on In (3+), Se on In (2+), As on In (2+), As on In (+) and In on Se (4+) are left out, since each doesn't hold that charge here, and takes electrons from the valence band or from distant atoms. Whether a defect holds a charge was tested only in PBEsol or r²SCAN, so a state that is left out might be held with the Fermi level between r²SCAN's band edge and HSE06's. The p-type limit lies beyond r²SCAN's own band edge, so such a state could pin the Fermi level sooner. A hole or an electron in a wide orbital that is made of a band's own states is taken to move with that band's edge from r²SCAN to HSE06. The formation energies above include that change, which is 0.14 eV for the Se vacancy (+, spin 1/2), 0.14 eV for interstitial In (2+, spin 1/2), 0.14 eV for the Se vacancy (3−, spin 1/2), 0.28 eV for interstitial Se (2−), 0.14 eV for interstitial Se (−, spin 1/2), 0.28 eV for In on Se (3−), 0.14 eV for In on Se (2−, spin 1/2), 0.28 eV for In on As (2−) and 0.14 eV for In on As (−, spin 1/2).", "The remaining notes are on the crystal's structure and ground state.", "The crystal's relaxation moved far from the starting structure.", "At its size, the gap in r²SCAN+rVV10 is typically 20 to 40% too narrow, by our tests, and can be under half the real one."]}, "run_times": {"this_property": ["Our DFT code, r²SCAN single point, 2 runs (10 atoms): 11 s (36 k-points) and 25 s (144 k-points) on 4 vCPUs (AMD EPYC).", "Our DFT code, r²SCAN single point with band energies, 3 runs (10 atoms, 36 k-points): from 12 s (bands at 35 k-points) to 18 s (bands at 66 k-points) on 4 vCPUs (AMD EPYC), summing to 42 s.", "Our DFT code, HSE06 single point with band energies (10 atoms, 80 k-points, bands at 6 k-points): 5.1 min on 16 vCPUs (Intel Xeon).", "Our DFT code, r²SCAN single point with band energies (10 atoms, 135 k-points, bands at 4 k-points): 14 s on 4 vCPUs (Intel Xeon).", "Our DFT code, r²SCAN DFPT Γ-point phonons, permittivity and Born charges with their ground state (10 atoms, 135 k-points, 600-point k-mesh for the density and further k-points of its own for the field's response): 2.2 min on 16 vCPUs (Intel Xeon).", "pydefect, finite-size charge corrections, 99 runs: 1 to 3 s each on 4 vCPUs, summing to 3.9 min.", "Its runs, timed or not, include those on the perfect crystal, and any on an element, but not those behind its hull of competing phases."]}}